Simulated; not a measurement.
{"formula": "Ca2Cu3In", "space_group": "Fmmm", "property": "optical response and colour of a metal", "method": {"name": "r²SCAN", "program": "dft", "known_error": "In our tests on 21 metals, its reflectance near 633 nm missed the measured one by 4 percentage points in the median, but by 19 to 28 in copper, TiN and AuAl₂, and in an earlier test by 38 in VN."}, "notes": ["The spectrum is that of independent particles, without local fields or spin–orbit coupling. The free electrons' damping isn't calculated, but taken as 0.1 eV. The transitions between bands are smeared by 0.1 eV, and their lifetimes, which would smooth peaks and dips, are left out.", "A reflectance is a flat surface's at normal incidence, and the colour is that of its mirror reflection in daylight. They and ε are means over polarisations. The film is free-standing and has that mean ε, and the sunlight is AM1.5G. The sphere is far smaller than the wavelength, and a value for a range is a mean over photon energy. The dip is the lowest clear local minimum from 390 to 750 nm, and its place is only rough.", "r²SCAN puts the filled d bands of Cu too high, so any transitions from them begin too low, in a true metal by some tenths of an eV.", "The lowest plasmon is taken as the first energy at which ε₁ rises through zero with an ε₂ under 2, or under 5 if that zero is sharp. The strongest peak of energy loss can lie far higher. Over 8 eV ε₁ often grazes zero, so the plasmon can be many eV wide, and another zero could have counted. Its energy hasn't been tested against measurement."], "values": {"unscreened_plasma_energy_of_free_electrons_eV": 5.39, "least_unscreened_plasma_energy_over_polarisations_eV": 4.77, "polarisation_of_plasmon_and_onset": "along c", "lowest_plasmon_eV": 11.09, "interband_onset_eV": null, "reflectance_percent": {"450 nm": 58, "550 nm": 62, "633 nm": 67, "650 nm": 67}, "permittivity_at_633_nm": {"ε1": -10, "ε2": 6.7}, "dip_in_reflectance": {"wavelength_nm": 550, "reflectance_percent": 62}, "interband_ε2": {"0.5 eV": 44, "0.75 eV": 24, "1 eV": 19, "1.25 eV": 28, "1.5 eV": 14, "2 eV": 6.2, "3 eV": 6.1, "5 eV": 3.7}, "plasmonic_quality_−ε1/ε2_at_633_nm": 1.5, "colour_CIELAB": {"L*": 84, "a*": -1, "b*": 5, "C*": 5}, "sunlight_absorbed_by_an_opaque_piece_percent": 28, "daylight_through_a_10_nm_film_percent": 45, "width_of_hyperbolic_range_eV": 0.0, "absorption_of_a_small_sphere_in_water_um2_per_um3": {"400 to 700 nm": 29, "700 to 1350 nm": 6.8}, "mean_interband_ε2_from_800_to_2500_nm": 24}, "structure": {"cell": {"a": 7.865, "b": 8.743, "c": 15.083}, "sites": [["Ca", "8f", 0.25, 0.25, 0.25], ["Ca", "8g", 0.2404, 0, 0], ["Cu", "8i", 0, 0, 0.1608], ["Cu", "16m", 0, 0.2594, 0.4197], ["In", "8i", 0, 0, 0.3345]], "relaxed_in": "r²SCAN", "starting_structure": "a guess, made by putting other elements into a known structure and scaling its cell"}, "ground_state": {"method": "r²SCAN", "program": "dft", "energy_above_hull_meV_per_atom": 144, "magnetic_order": "none"}, "notes_on_the_results": {"notes": ["The free electrons' plasma energy is 5.39 eV (4.8 along a, 5.6 along b and 5.7 along c). The plasmon is given for light polarised along c, where the crystal conducts best. With the transitions between bands, the lowest plasmon lies at 11.09 eV, where that polarisation's ε₁ rises through zero and ε₂, with the free electrons' part, is 0.66.", "Up to 8 eV, the mean ε₂ of the transitions between bands has a local peak of 28 at 1.2 eV. For light polarised along c, the ε₂ of the transitions between bands is already over 1 at 0.3 eV, the lowest energy that is looked at, so no onset is given. A clear window, in which it stays under 1 just above the plasmon, is looked for only where the plasmon lies under 5 eV.", "At 633 nm, by axis, ε is 1.2 + 6.8i along a, −16 + 7.1i along b and −16 + 6.2i along c. Depending on the polarisation, it reflects 32% along a, 83% along b and 84% along c, a contrast of 52 points.", "Between 0.5 and 5 eV, a small sphere of it in water absorbs with its most prominent peak at 4.06 eV, where its cross-section for each volume is 113 μm² per μm³ and ε is −2.7 + 2.8i for the polarisation that absorbs most. The sphere's plasmon needs ε₁ near −3.5 and a small ε₂.", "From 1.84 eV to 2.45 eV, ε₁ is negative for one polarisation and positive for another, and that is the widest of several such stretches. But to count as hyperbolic it has to be larger in size than ε₂ in both, and no such range is 0.05 eV wide. Within that stretch it comes nearest at 2.16 eV, where ε is 2.8 + 8.7i along a, −12 + 6.3i along b and −11 + 5.9i along c."]}, "run_times": {"this_property": ["r²SCAN single point with independent-particle optics (12 atoms, 243 k-points, 186 bands, k·p interpolation between the k-points): 3.7 min on 4 vCPUs (AMD EPYC)."]}}